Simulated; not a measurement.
{"formula": "Rb3SmP2S8", "space_group": "P2_1", "property": "electric field gradients and quadrupole couplings", "method": {"name": "r²SCAN+rVV10", "program": "our DFT code", "known_error": "In our tests on 74 crystals, 83 quadrupole couplings of various elements lay typically 10% from the measured ones, and within 25% four times in five, though small ones can be far off."}, "notes": ["The gradients are for atoms at rest. Vzz is the tensor's principal value of largest size. A coupling is the size of eQVzz/h, for the isotope's tabulated quadrupole moment Q (Stone, IAEA, INDC(NDS)-0833, 2021). A site's number counts its element's sites in the structure's order.", "Any hyperfine field from the 4f moments of Sm is left out.", "The remaining notes are on the crystal's structure and ground state.", "Sm is calculated as trivalent, with its 4f electrons held in the core, so their moment and levels are left out. Its PAW file is pslibrary's, regenerated with an added f projector that was set by agreement with VASP.", "Sm's empty 4f level may really lie below the conduction band, and narrow the gap.", "The gap in r²SCAN+rVV10 is usually too narrow, unless a real 4f level lies inside it."], "values": {"sites": {"Rb1": {"Vzz_1e21_V_per_m2": 1.49, "asymmetry": 0.43, "Vzz_axis": "at 36° to its shortest bond (to S)", "isotope": "87Rb", "quadrupole_coupling_size_MHz": 4.82, "highest_NQR_line_MHz": 2.49}, "Rb2": {"Vzz_1e21_V_per_m2": 2.45, "asymmetry": 0.37, "Vzz_axis": "at 80° to its shortest bond (to S)", "isotope": "87Rb", "quadrupole_coupling_size_MHz": 7.92, "highest_NQR_line_MHz": 4.05}, "Rb3": {"Vzz_1e21_V_per_m2": -4.01, "asymmetry": 0.54, "Vzz_axis": "towards a neighbouring S", "isotope": "87Rb", "quadrupole_coupling_size_MHz": 13.0, "highest_NQR_line_MHz": 6.78}, "Sm": {"Vzz_1e21_V_per_m2": null}, "P1": {"Vzz_1e21_V_per_m2": -1.33, "asymmetry": 0.19}, "P2": {"Vzz_1e21_V_per_m2": 0.94, "asymmetry": 0.28}, "S1": {"Vzz_1e21_V_per_m2": 18.9, "asymmetry": 0.09, "isotope": "33S", "quadrupole_coupling_size_MHz": 31.6, "highest_NQR_line_MHz": 15.8}, "S2": {"Vzz_1e21_V_per_m2": 17.2, "asymmetry": 0.26, "isotope": "33S", "quadrupole_coupling_size_MHz": 28.9, "highest_NQR_line_MHz": 14.6}, "S3": {"Vzz_1e21_V_per_m2": 17.3, "asymmetry": 0.35, "isotope": "33S", "quadrupole_coupling_size_MHz": 29.0, "highest_NQR_line_MHz": 14.8}, "S4": {"Vzz_1e21_V_per_m2": 18.0, "asymmetry": 0.24, "isotope": "33S", "quadrupole_coupling_size_MHz": 30.2, "highest_NQR_line_MHz": 15.3}, "S5": {"Vzz_1e21_V_per_m2": 17.9, "asymmetry": 0.42, "isotope": "33S", "quadrupole_coupling_size_MHz": 30.0, "highest_NQR_line_MHz": 15.4}, "S6": {"Vzz_1e21_V_per_m2": 17.9, "asymmetry": 0.13, "isotope": "33S", "quadrupole_coupling_size_MHz": 30.0, "highest_NQR_line_MHz": 15.1}, "S7": {"Vzz_1e21_V_per_m2": 17.0, "asymmetry": 0.23, "isotope": "33S", "quadrupole_coupling_size_MHz": 28.5, "highest_NQR_line_MHz": 14.4}, "S8": {"Vzz_1e21_V_per_m2": 18.7, "asymmetry": 0.25, "isotope": "33S", "quadrupole_coupling_size_MHz": 31.4, "highest_NQR_line_MHz": 15.9}}}, "structure": {"cell": {"a": 9.624, "b": 6.758, "c": 11.373, "beta": 89.37}, "sites": [["Rb", "2a", 0.0995, -0.001, 0.347], ["Rb", "2a", 0.1348, 0.4961, 0.0878], ["Rb", "2a", 0.3421, 0.5, 0.5657], ["Sm", "2a", 0.3888, 0.9792, 0.8493], ["P", "2a", 0.1302, 0.0018, 0.6857], ["P", "2a", 0.4067, 0.0192, 0.1607], ["S", "2a", 0.0564, 0.5072, 0.3917], ["S", "2a", 0.1497, 0.7523, 0.7891], ["S", "2a", 0.1585, 0.242, 0.7938], ["S", "2a", 0.2302, 0.9987, 0.0633], ["S", "2a", 0.3039, 0.9975, 0.5805], ["S", "2a", 0.3981, 0.2592, 0.2695], ["S", "2a", 0.433, 0.5748, 0.9557], ["S", "2a", 0.4307, 0.7703, 0.2591]], "relaxed_in": "r²SCAN+rVV10", "starting_structure": "a calculated one from the Materials Project"}, "ground_state": {"method": "r²SCAN+rVV10", "program": "our DFT code", "energy_above_hull_meV_per_atom": 0, "magnetic_order_without_4f_moments": "none"}, "notes_on_the_results": {"notes": ["In 10²¹ V/m², Vzz comes out as −8.78 (asymmetry 0.31) at Sm. That isn't given as a value, since the 4f electrons are frozen as a round shell, which leaves out their own gradient."]}, "run_times": {"this_property": ["Our DFT code, r²SCAN+rVV10 single point with electric field gradients (28 atoms, 60 k-points): 35 s on 16 vCPUs (AMD EPYC)."]}}